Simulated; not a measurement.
{"series": "Core levels after a step on several surfaces: first AlCl₃ monomer binds at X–H and loses Cl as HCl; then the grafted group loses Cl as HCl to another X–H; and in this step the grafted group loses Cl as HCl to another X–H", "what_changes": "the surface", "about": "These values are gathered from the members' own records, and the series may have further members that aren't given here. A pair of members is compared in the methods that have both. The methods disagree on it if two put it in opposite orders, each by more than any stated margin, and it's otherwise too close to tell if one is within that margin. Signs are counted likewise. A percentage is null where the mean size is within the margin. Agreement between methods doesn't show that they're right.", "quantities": [{"quantity": "Al 2p3/2 binding energy from the clean face's vacuum level, in eV", "methods_and_checks": ["Plane-wave PAW DFT in VASP 6.6.1, as the difference of total energies with and without a core hole, corrected on a surface for the hole's periodic images. Each functional takes the same structure, which r²SCAN+rVV10 in our DFT code relaxed, mostly from a learned potential's proposal. Each element's binding energies are tied to one measured line, so the functionals' agreement on their size shows little, and it's their changes between members that test them. The runs have a frozen core, and on our test molecules r²SCAN's 2p shifts of Al, Si, P and S were on average 6 to 7% larger than all-electron PySCF's, by up to 0.6 eV, and some metals' were off by as large a share or more. A small shift whose initial- and final-state parts nearly cancel can be off by a larger one. A member with unlike atoms of an element gives the sort that its note names. Unless the quantity names an element, that atom can be of another element from one member to the next, as the one that binds comes first. Outside metals each face has its own zero, its vacuum level, so a change of binding energy between faces includes that of their potentials, and spectra wouldn't show it as it stands. Members can differ in their site and coverage, and their own records have the known errors."], "members": [{"member": "amorphous SiO₂ with 4.1 OH per nm²", "note": "2p3/2 of Al, bonded to 4 O of the surface; its sort is unchecked against measurements", "r²SCAN": 81.18, "HSE06": 81.19, "PBEsol": 80.95}, {"member": "hydroxylated α-Al₂O₃(0001), with 15.3 bridging OH per nm²", "note": "2p3/2 of Al, bonded to 3 O and Al of the surface; its sort is unchecked against measurements", "r²SCAN": 77.43, "HSE06": 77.37, "PBEsol": 77.23}], "agreement": {"margin": 0.1, "all methods": {"on_each_member's_sign": {"agree": 2, "disagree": 0}, "on_each_pair's_order": {"agree": 1, "disagree": 0}}, "HSE06 against r²SCAN": {"on_each_member's_sign": {"agree": 2, "disagree": 0}, "on_each_pair's_order": {"agree": 1, "disagree": 0}, "mean_difference": -0.025, "mean_absolute_difference_as_percent_of_the_mean_size": 0.0, "mean_absolute_difference_in_changes_between_members_as_percent_of_their_mean_size": 1.9}, "PBEsol against r²SCAN": {"on_each_member's_sign": {"agree": 2, "disagree": 0}, "on_each_pair's_order": {"agree": 1, "disagree": 0}, "mean_difference": -0.215, "mean_absolute_difference_as_percent_of_the_mean_size": 0.3, "mean_absolute_difference_in_changes_between_members_as_percent_of_their_mean_size": 0.8}}}, {"quantity": "shift from the substrate's own line, of a surface atom that the species has changed, in eV", "methods_and_checks": ["Plane-wave PAW DFT in VASP 6.6.1, as the difference of total energies with and without a core hole, corrected on a surface for the hole's periodic images. Each functional takes the same structure, which r²SCAN+rVV10 in our DFT code relaxed, mostly from a learned potential's proposal. Each element's binding energies are tied to one measured line, so the functionals' agreement on their size shows little, and it's their changes between members that test them. The runs have a frozen core, and on our test molecules r²SCAN's 2p shifts of Al, Si, P and S were on average 6 to 7% larger than all-electron PySCF's, by up to 0.6 eV, and some metals' were off by as large a share or more. A small shift whose initial- and final-state parts nearly cancel can be off by a larger one. A member with unlike atoms of an element gives the sort that its note names. Unless the quantity names an element, that atom can be of another element from one member to the next, as the one that binds comes first. Outside metals each face has its own zero, its vacuum level, so a change of binding energy between faces includes that of their potentials, and spectra wouldn't show it as it stands. Members can differ in their site and coverage, and their own records have the known errors."], "members": [{"member": "amorphous SiO₂ with 4.1 OH per nm²", "note": "1s of surface O bonded to Si, and to Al of the species; its sort is unchecked against measurements", "r²SCAN": -0.77, "HSE06": -0.72, "PBEsol": -0.69}, {"member": "hydroxylated α-Al₂O₃(0001), with 15.3 bridging OH per nm²", "note": "2p3/2 of surface Al bonded to 6 O, and to Al of the species; its sort is unchecked against measurements", "r²SCAN": 0.12, "HSE06": 0.1, "PBEsol": 0.1}], "agreement": {"margin": 0.1, "all methods": {"on_each_member's_sign": {"agree": 1, "disagree": 0, "too_close_to_tell": 1}, "on_each_pair's_order": {"agree": 1, "disagree": 0}}, "HSE06 against r²SCAN": {"on_each_member's_sign": {"agree": 1, "disagree": 0, "too_close_to_tell": 1}, "on_each_pair's_order": {"agree": 1, "disagree": 0}, "mean_difference": 0.015, "mean_absolute_difference_as_percent_of_the_mean_size": 7.9, "mean_absolute_difference_in_changes_between_members_as_percent_of_their_mean_size": 7.9}, "PBEsol against r²SCAN": {"on_each_member's_sign": {"agree": 1, "disagree": 0, "too_close_to_tell": 1}, "on_each_pair's_order": {"agree": 1, "disagree": 0}, "mean_difference": 0.03, "mean_absolute_difference_as_percent_of_the_mean_size": 11.2, "mean_absolute_difference_in_changes_between_members_as_percent_of_their_mean_size": 11.2}}}]}